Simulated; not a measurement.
{"formula": "Zr3CoN", "space_group": "Cmcm", "property": "magnetic ground state among collinear orders", "method": {"name": "r²SCAN", "program": "dft", "known_error": "On metals of V to Ni other than oxides and halides in our tests, it told rightly whether a magnet has a net moment or is an antiferromagnet in 82 of 96, made strong magnets' net moments 14% too large on average, and gave moments to 13 of 22 that have no magnetic order. Its competing phases and elements may have used any of our builds. Put on one zero, their energies agreed within 0.13 meV per atom in nine of ten, but about one magnetic run in fifty ended in another state."}, "notes": ["The moments are spins alone, and a site's is that within a sphere whose radius is about 0.4 of its atom's shortest bond.", "A label such as Zr1 counts that element's sites, in the structure's order.", "The polarisation is averaged over about 0.1 eV.", "Moments that are too large can reverse the polarisation's sign, as they do in iron.", "In our tests r²SCAN made most magnetic metals' net moments too large, a few by over half. A weak moment can be several times too large, and even a large one may not be real."], "caution": "Some of these results are doubtful; see the notes after them.", "values": {"magnetic_order": "ferromagnetic", "kind_of_order_is_decided_in_this_method": false, "net_moment_μB_per_formula_unit": 0.78, "magnetisation_T": 0.11, "site_moments_μB": {"Zr1": -0.04, "Co": 1.13}, "spin_polarisation_at_fermi_level_percent": 7, "list_of_orders": [{"order": "parallel spins", "energy_meV_per_magnetic_atom": 0}, {"order": "spins opposed in none of the Co–Co pairs at 3.29 Å, half at 4.69 Å and none at 5.84 Å", "energy_meV_per_magnetic_atom": 4.1}, {"order": "spins opposed in none of the Co–Co pairs at 3.29 Å, all at 4.69 Å and all at 5.84 Å", "energy_meV_per_magnetic_atom": 12.0}, {"order": "spins opposed in none of the Co–Co pairs at 3.29 Å, all at 4.69 Å and none at 5.84 Å", "energy_meV_per_magnetic_atom": 14.6}, {"order": "spins opposed in all of the Co–Co pairs at 3.29 Å, half at 4.69 Å and half at 5.84 Å (0.9 μB on Co)", "energy_meV_per_magnetic_atom": 76}]}, "structure": {"cell": {"a": 3.289, "b": 11.207, "c": 8.777}, "sites": [["Zr", "4c", 0, 0.0646, 0.25], ["Zr", "8f", 0, 0.3678, 0.0634], ["Co", "4c", 0, 0.7479, 0.25], ["N", "4a", 0, 0, 0]], "relaxed_in": "r²SCAN", "starting_structure": "a calculated one, made by putting other elements into a structure from the Materials Project or the Crystallography Open Database and relaxing it with the learned potential PET-OMat"}, "ground_state": {"method": "r²SCAN", "program": "dft", "energy_above_hull_meV_per_atom": 0}, "notes_on_the_results": {"notes": ["By their coarse meshes of k-points, the list's energies can be several meV off.", "The magnetic order is undecided, since the lowest states are too close to rank with confidence. One of them has opposed spins and no net moment, and the values are for another.", "This is the lowest state found from 12 collinear starts. The list's distances and energies, per Co, are from rougher runs with fewer k-points, on the structure relaxed from parallel spins. With the two compared states relaxed and with the full k-points, the best other state lies 3.3 meV per Co higher. The list leaves out further states, from +17.0 up."]}}